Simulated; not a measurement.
{"formula": "NiRh2Ir3", "space_group": "C2/c", "property": "magnetic ground state among collinear orders", "method": {"name": "r²SCAN", "program": "dft", "known_error": "On metals of V to Ni other than oxides and halides in our tests, it told rightly whether a magnet has a net moment or is an antiferromagnet in 82 of 96, made strong magnets' net moments 14% too large on average, and gave moments to 13 of 22 that have no magnetic order. Its competing phases and elements may have used any of our builds. Put on one zero, their energies agreed within 0.13 meV per atom in nine of ten, but about one magnetic run in fifty ended in another state."}, "notes": ["The moments are spins alone, and a site's is that within a sphere whose radius is about 0.4 of its atom's shortest bond.", "A label such as Ir1 counts that element's sites, in the structure's order.", "The values with spin–orbit coupling rest on a further run, with no atom moved and the spins started along c. All the others leave it out.", "The polarisation is averaged over about 0.1 eV.", "Moments that are too large can reverse the polarisation's sign, as they do in iron.", "In our tests r²SCAN made most magnetic metals' net moments too large, a few by over half. A weak moment can be several times too large, and even a large one may not be real."], "caution": "Some of these results are doubtful; see the notes after them.", "values": {"magnetic_order": "ferromagnetic", "kind_of_order_is_decided_in_this_method": false, "net_moment_μB_per_formula_unit": 1.41, "magnetisation_T": 0.2, "site_moments_μB": {"Ni": 0.75, "Rh": 0.19, "Ir1": 0.13, "Ir2": 0.11}, "spin_polarisation_at_fermi_level_percent": 8, "with_spin_orbit": {"sizes_of_spin_moments_μB": {"Ni": 0.73, "Rh": 0.19}, "net_spin_moment_μB_per_formula_unit": 1.36}, "without_it_on_the_same_k_points": {"sizes_of_spin_moments_μB": {"Ni": 0.77, "Rh": 0.21}, "net_spin_moment_μB_per_formula_unit": 1.49}, "list_of_orders": [{"order": "parallel spins", "energy_meV_per_magnetic_atom": 0}, {"order": "spins opposed in none of the Ni–Ni pairs at 2.65 Å, all at 4.68 Å and 4/7 at 7.08 Å", "energy_meV_per_magnetic_atom": 6.7}, {"order": "spins opposed in none of the Ni–Ni pairs at 2.65 Å, none at 4.68 Å and 4/7 at 7.08 Å", "energy_meV_per_magnetic_atom": 6.8}, {"order": "spins opposed in half of the Ni–Ni pairs at 2.65 Å, half at 4.68 Å and 36% at 7.08 Å", "energy_meV_per_magnetic_atom": 7.2}, {"order": "spins opposed in all of the Ni–Ni pairs at 2.65 Å, none at 4.68 Å and 5/7 at 7.08 Å", "energy_meV_per_magnetic_atom": 9.8}]}, "structure": {"cell": {"a": 13.111, "b": 5.349, "c": 4.641, "beta": 90.07}, "sites": [["Ni", "4e", 0, 0.1206, 0.25], ["Rh", "8f", 0.1648, 0.1243, 0.9174], ["Ir", "4e", 0, 0.6201, 0.25], ["Ir", "8f", 0.1652, 0.374, 0.4189]], "relaxed_in": "r²SCAN", "starting_structure": "a calculated one from the Alexandria database"}, "ground_state": {"method": "r²SCAN", "program": "dft", "energy_above_hull_meV_per_atom": 38}, "notes_on_the_results": {"notes": ["By their coarse meshes of k-points, the list's energies can be several meV off.", "The magnetic order is undecided, since the lowest states are too close to rank with confidence. One of them has opposed spins and no net moment, and the values are for another.", "This is the lowest state found from 12 collinear starts. The list's distances and energies, per Ni, are from rougher runs with fewer k-points, on the structure relaxed from parallel spins. With the two compared states relaxed and with the full k-points, the best other state lies 1.5 meV per Ni higher. The list leaves out further states, from +13.4 up."]}}